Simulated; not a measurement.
{"formula": "La2Sc3Sn4", "space_group": "P2_1/c", "property": "relaxed structure and formation energy", "method": {"name": "r²SCAN", "program": "dft", "known_error": "On alloys and other crystals with few anions or none in our tests, it missed measured formation enthalpies by 0.05 eV per atom and volumes by 1.5% on average. Its competing phases and elements may have used any of our builds. Put on one zero, their energies agreed within 0.13 meV per atom in nine of ten, but about one magnetic run in fifty ended in another state."}, "notes": ["A learned potential took the relaxation's first steps, and DFT finished it. No distortion of lower symmetry was looked for, except any that an order of spins or orbitals brings, so the crystal may be unstable against one.", "The values with spin–orbit coupling rest on a further run, with no atom moved. All the others leave it out.", "The hull is built from a list of measured and predicted phases of these elements, in the same method. Most of those were relaxed by a learned potential and then loosely by DFT, which in a few left the potential's cell as it was.", "In our tests the cohesive energies of 22 transition metals missed by 0.4 eV per atom on average, and a compound carries its elements' errors in proportion.", "The states at the Fermi level are averaged over about 0.1 eV.", "A label such as Sc1 counts that element's sites, in the structure's order.", "The formation energy is relative to double hcp La, hcp Sc (ferromagnetic in r²SCAN, unlike the real metal; the moments lower that metal by about 40 meV per Sc atom) and grey Sn.", "Our list of phases has no other structure of this formula, so none was compared.", "r²SCAN puts grey tin, the reference for Sn, about 0.1 eV per atom too far below white tin, the metal (against the real difference in Mehl et al., arXiv:2010.07168). So a metal's formation energy can be about 0.1 eV too high for each Sn atom, as our fit to measured intermetallics also finds, with a wide scatter. That changes its energy above the hull only where elemental Sn is a competing phase."], "values": {"formation_energy_eV_per_atom": -0.874, "energy_above_hull_meV_per_atom": 0, "cohesive_energy_eV_per_atom": 4.54, "band_gap_eV": 0.0, "states_at_fermi_level_per_eV_per_atom": 0.6, "unenhanced_sommerfeld_coefficient_mJ_per_K2_per_mol_of_atoms": 1.4, "density_g_per_cm3": 6.04, "volume_Å3_per_atom": 27.1, "magnetic_order": "none", "formation_energy_with_spin_orbit_eV_per_atom": -0.877, "band_gap_with_spin_orbit_eV": 0.0, "states_at_fermi_level_with_spin_orbit_per_eV_per_atom": 0.6, "dimensions_of_bonding": 3, "is_polar": false, "nearest_neighbours_Å": {"Sc–Sn": 2.94, "La–Sn": 3.18}, "neighbours": {"La": "7 Sn at 3.18 to 3.45 Å, 4 Sc at 3.77 to 3.83 Å and 3 La (1 at 4.06 and 2 at 4.15 Å)", "Sc1": "6 Sn (2 at 3.07 and 4 at 3.14 Å), 4 Sc (2 at 3.50 and 2 at 3.58 Å) and 4 La (2 at 3.77 and 2 at 3.79 Å)", "Sc2": "6 Sn at 2.94 to 3.10 Å, 2 Sc at 3.50 and 3.58 Å and 2 La at 3.81 and 3.83 Å", "Sn1": "5 Sc at 2.94 to 3.14 Å, 1 Sn at 3.12 Å and 3 La (1 at 3.18, 1 at 3.40 and 1 at 3.45 Å)", "Sn2": "4 Sc at 2.97 to 3.14 Å, 1 Sn at 3.24 Å and 4 La at 3.26 to 3.44 Å"}, "lowest_mixture_of_other_formulas": [{"formula": "LaSn", "space_group": "Cmcm", "share_of_atoms": 0.444, "formation_energy_eV_per_atom": -0.919, "structure_is_from": "the Materials Project"}, {"formula": "Sc5Sn3", "space_group": "P6_3/mcm", "share_of_atoms": 0.381, "formation_energy_eV_per_atom": -0.753, "structure_is_from": "the Materials Project"}, {"formula": "Sc6Sn5", "space_group": "Ibam", "share_of_atoms": 0.175, "formation_energy_eV_per_atom": -0.729, "structure_is_from": "the Materials Project"}], "energy_above_that_mixture_meV_per_atom": -52}, "structure": {"cell": {"a": 8.095, "b": 8.102, "c": 7.933, "beta": 110.35}, "sites": [["La", "4e", 0.3083, 0.1748, 0.4399], ["Sc", "2a", 0, 0, 0], ["Sc", "4e", 0.2476, 0.6602, 0.2535], ["Sn", "4e", 0, 0.1366, 0.639], ["Sn", "4e", 0.4108, 0.5474, 0.6473]], "relaxed_in": "r²SCAN", "before_relaxation": {"source": "a calculated one from the Alexandria database", "space_group": "P2_1/c", "cell": {"a": 8.077, "b": 8.098, "c": 7.919, "beta": 110.05}, "sites": [["La", "4e", 0.3092, 0.1732, 0.4396], ["Sc", "2a", 0, 0, 0], ["Sc", "4e", 0.248, 0.6618, 0.2525], ["Sn", "4e", 0.0013, 0.1362, 0.6394], ["Sn", "4e", 0.412, 0.5464, 0.6453]]}}, "notes_on_the_results": {"notes": ["The relaxed crystal is itself among the listed phases, one from Alexandria.", "No lower state came from starting with parallel or opposed spins."]}, "run_times": {"relaxation_and_ground_state": ["The learned potential PET-MAD, first guess at the structure, which DFT may not use (18 atoms): 12 s on 4 vCPUs (Intel Xeon).", "r²SCAN single point (18 atoms, 3×3×3 k-mesh, spin-polarised): 58 s on 4 vCPUs (AMD EPYC).", "r²SCAN single point, 12 runs: from 10 s (18 atoms, 72 k-points, light settings) to 43 s (18 atoms, 72 k-points, spin-polarised, light settings) on 16 vCPUs (AMD EPYC), summing to 4.8 min.", "r²SCAN relaxation (18 atoms, 90 k-points, 5 steps): 24 s on 16 vCPUs (AMD EPYC).", "r²SCAN single point with band energies (18 atoms, 90 k-points, bands at 161 k-points): 43 s on 16 vCPUs (AMD EPYC).", "r²SCAN single point with density of states (18 atoms, 40 k-points, 320-point k-mesh for the density of states): 25 s on 16 vCPUs (AMD EPYC).", "r²SCAN+SOC single point with density of states (18 atoms, 40 k-points, 320-point k-mesh for the density of states): 92 s on 16 vCPUs (AMD EPYC).", "Together these used 2.2 vCPU-hours."]}}